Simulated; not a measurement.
{"formula": "Ti3Pt4Bi2Sb2", "space_group": "I-42m", "property": "lattice thermal conductivity", "of": {"temperature_K": 600}, "method": {"name": "the phonons' Boltzmann equation with three-phonon, four-phonon and isotope scattering, and wave-like tunnelling between branches, on forces from r²SCAN", "program": "The DFT code, phono3py 4.13 and FourPhonon 1.3, with our own scripts for the force constants", "known_error": "In our test of r²SCAN near 300 K on 44 crystals that are bonded in three dimensions, it lay typically 13% above single crystals' measured values and 50% above polycrystals', and one in ten was off by a factor of 2."}, "notes": ["The crystal is taken as perfectly ordered, and any mixing of its elements on one kind of site, as in a solid solution, would usually lower the conductivity, and greatly if their masses differ widely.", "The conductivity is a mean over directions, for the perfect lattice as it is at 0 K, whether or not that survives to this temperature.", "The force constants were fitted to the forces in 126 randomly displaced supercells, with Born charges found by perturbation theory with r²SCAN.", "The strongest bonds set the cubic forces' share, which says little of a loosely held atom.", "The carriers' medians are weighted by the heat that each mode carries, and that of the free path needn't be the product of the other two. These medians follow whichever modes still carry the heat, so more scattering can raise them.", "Branches are counted from the lowest at each wavevector.", "The phonons' mesh has 810 wavevectors, and a listed mode's share of the heat is that of all its equivalent wavevectors together. The modes nearest Γ also stand for the longer waves that the mesh misses, so their shares, and those of the lowest frequencies, depend on the mesh.", "Tunnelling between branches is in the conductivity, and is left out of the shares of the heat and of the medians.", "Wavevectors q are in the reciprocal axes of the conventional cell.", "The vibrations are calculated without spin–orbit coupling, which can shift them with such heavy atoms."], "caution": "The crystal's structure or ground state is in some doubt; see the notes after the results.", "values": {"conductivity_W_per_m_K": 4.6, "conductivity_by_axis_W_per_m_K": {"a": 4.7, "b": 4.7, "c": 4.4}, "isotopically_pure_conductivity_W_per_m_K": 4.6, "conductivity_in_100_nm_grains_W_per_m_K": 2.6, "conductivity_by_axis_within_one_100_nm_grain_W_per_m_K": {"a": 2.7, "b": 2.7, "c": 2.4}, "frequency_below_which_heat_is_carried_in_100_nm_grains_cm-1": {"50%": 46, "90%": 92}, "percent_of_heat_by_the_lowest_three_branches_in_100_nm_grains": 73, "lattice_thermal_diffusivity_mm2_per_s": 2.5, "isochoric_heat_capacity_MJ_per_m3_K": 1.85, "heat_carriers": {"median_free_path_nm": 69, "median_speed_km_per_s": 1.9, "median_lifetime_ps": 31, "percent_of_heat_capacity_that_carries_half_the_heat": 0.83}, "frequency_below_which_heat_is_carried_cm-1": {"50%": 37, "90%": 79}, "percent_of_heat_by_frequency_cm-1": {"0 to 20": 17, "20 to 30": 19, "30 to 40": 18, "40 to 50": 17, "50 to 60": 10, "60 to 70": 6, "70 to 80": 4, "80 to 90": 4, "90 to 100": 1, "over 100": 5}, "percent_of_heat_by_branch": {"1": 27, "2": 27, "3": 30, "4": 2, "5": 2, "6": 2, "7 to 33": 11}, "modes_that_carry_the_most_heat": [{"branch": 3, "at": "q = (1/9, 0, 0)", "equivalent_wavevectors": 4, "frequency_cm-1": 23, "speed_km_per_s": 3.9, "lifetime_ps": 90, "percent_of_heat": 4.7}, {"branch": 3, "at": "q = (1/9, 0, 1/5)", "equivalent_wavevectors": 8, "frequency_cm-1": 32, "speed_km_per_s": 3.9, "lifetime_ps": 50, "percent_of_heat": 4.4}, {"branch": 3, "at": "q = (0, 0, 1/5)", "equivalent_wavevectors": 2, "frequency_cm-1": 21, "speed_km_per_s": 3.9, "lifetime_ps": 130, "percent_of_heat": 3.0}, {"branch": 1, "at": "q = (1/9, 0, 1/5)", "equivalent_wavevectors": 8, "frequency_cm-1": 14, "speed_km_per_s": 1.8, "lifetime_ps": 140, "percent_of_heat": 2.5}, {"branch": 3, "at": "q = (1/9, 1/9, 1/5)", "equivalent_wavevectors": 8, "frequency_cm-1": 41, "speed_km_per_s": 3.9, "lifetime_ps": 32, "percent_of_heat": 2.5}, {"branch": 1, "at": "q = (1/9, 0, 0)", "equivalent_wavevectors": 4, "frequency_cm-1": 13, "speed_km_per_s": 2.1, "lifetime_ps": 150, "percent_of_heat": 2.5}, {"branch": 2, "at": "q = (1/9, 0, 1/5)", "equivalent_wavevectors": 8, "frequency_cm-1": 18, "speed_km_per_s": 2.2, "lifetime_ps": 83, "percent_of_heat": 2.4}, {"branch": 2, "at": "q = (1/9, 0, 0)", "equivalent_wavevectors": 4, "frequency_cm-1": 14, "speed_km_per_s": 2.2, "lifetime_ps": 130, "percent_of_heat": 2.3}], "heat_capacity_weighted_anharmonic_linewidth_percent_of_frequency": 1.1, "cubic_forces_at_classical_thermal_displacements_percent_of_harmonic": 22, "four_phonon_percent_of_heat_carrying_phonons_scattering": 8, "tunnelling_percent_of_conductivity": 2}, "structure": {"cell": {"a": 6.258, "c": 12.417}, "sites": [["Ti", "2a", 0, 0, 0], ["Ti", "4d", 0, 0.5, 0.25], ["Pt", "8i", 0.2304, 0.2304, 0.1356], ["Bi", "4c", 0, 0.5, 0], ["Sb", "4e", 0, 0, 0.2688]], "relaxed_in": "r²SCAN", "starting_structure": "a calculated one from the Open Quantum Materials Database"}, "ground_state": {"method": "r²SCAN", "program": "dft", "energy_above_hull_meV_per_atom": 16, "magnetic_order": "none"}, "notes_on_the_results": {"notes": ["The conductivity would be 9% higher without four-phonon scattering, and unchanged in the relaxation-time approximation.", "Our own correction for the longest sound waves, which phono3py's mesh samples poorly, gives 13% of the conductivity.", "The grains' walls are taken to scatter every phonon. The conductivity in grains includes 0.11 W/(m K) of tunnelling, which was calculated again with the walls' scattering added to the modes' widths. The values by axis within one grain include tunnelling.", "By the fitted force constants, the lowest optical mode at Γ is 76 cm⁻¹, with 54% of its kinetic energy on Bi, 34% on Pt and 11% on Sb; and the lowest mode of the waves that double the cell, at q = (1/2, 1/2, 0), is 44 cm⁻¹, moving the atoms mostly perpendicular to c, with 63% of its kinetic energy on Bi and 35% on Pt. A mode can be low because its atoms are heavy, so these shares needn't show which atom is held most loosely.", "A separate calculation of its harmonic spectrum, by frozen waves, found no imaginary mode at its own wavevectors.", "The remaining notes are on the crystal's structure and ground state.", "Without spin–orbit coupling, a narrow gap in r²SCAN of a compound of Sb, Te, Hg or Tl can be too wide as well as too narrow."]}, "run_times": {"this_property": ["Drawing of randomly displaced supercells: 1 s on 4 vCPUs (AMD EPYC).", "r²SCAN single point, 118 runs: from 9 s (33 atoms, 12 k-points) to 84 s (55 atoms, 16 k-points) on 16 vCPUs, summing to 53 min.", "r²SCAN single point, 12 runs (33 atoms, 9 k-points): 23 to 48 s each on 4 vCPUs, summing to 7.2 min.", "r²SCAN DFPT permittivity and Born charges with their ground state (11 atoms, 5×5×5 k-mesh, further k-points of its own for the field's response): 60 s on 16 vCPUs (Intel Xeon).", "phono3py and FourPhonon, phonon Boltzmann transport with three-phonon scattering and randomly sampled four-phonon processes, after a fit of force constants to given forces (11 atoms, 810 three-phonon q-points): 4.8 min on 16 vCPUs (AMD EPYC).", "Together these used 16 vCPU-hours."]}}